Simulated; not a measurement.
{"formula": "RbMgSbS3", "space_group": "P2_1/m", "property": "spin–orbit splittings at the band edges", "method": {"name": "r²SCAN with spin–orbit coupling", "program": "dft", "known_error": "In our tests on 11 semiconductors with no atom heavier than tellurium, r²SCAN's split-off energies were typically 5% under the measured ones (in Carrier and Wei, arXiv:cond-mat/0403409), while its gaps are usually too narrow, and its spin splittings have had only one test against measurement (Sakano et al., arXiv:1205.3005)."}, "notes": ["The bands, and so the gap, were made self-consistent with spin–orbit coupling, with no atom moved.", "The crystal has an inversion, which with time reversal keeps every level twofold, so no band's spins are split.", "Coordinates of k are in the reciprocal axes of the conventional cell.", "The remaining notes are on the crystal's structure and ground state.", "The gap in r²SCAN+rVV10 is typically 20 to 30% too narrow, by our tests."], "values": {"r²SCAN_gap_without_the_coupling_eV": 1.98, "r²SCAN_gap_with_the_coupling_eV": 1.91, "valence_top_at": "near k = (0, 0.21, 0)", "conduction_bottom_at": "zone-boundary point k = (0.5, 0, 0)", "valence_spin_splitting_meV": 0, "valence_spin_splitting_coefficient_α_eV_Å": 0, "conduction_spin_splitting_meV": 0, "conduction_spin_splitting_coefficient_α_eV_Å": 0}, "structure": {"cell": {"a": 9.208, "b": 4.039, "c": 9.681, "beta": 102.3}, "sites": [["Rb", "2e", 0.1678, 0.25, 0.2091], ["Mg", "2e", 0.1016, 0.25, 0.5971], ["Sb", "2e", 0.644, 0.25, 0.1386], ["S", "2e", 0.1575, 0.25, 0.8578], ["S", "2e", 0.5799, 0.25, 0.8812], ["S", "2e", 0.8273, 0.25, 0.5097]], "relaxed_in": "r²SCAN+rVV10", "starting_structure": "a calculated one from the Alexandria database"}, "ground_state": {"method": "r²SCAN+rVV10", "program": "dft", "energy_above_hull_meV_per_atom": 84, "magnetic_order": "none"}, "notes_on_the_results": {"notes": ["Without the coupling, neither edge is a threefold level that lies clear of the other bands, so no split-off energy is given."]}, "run_times": {"this_property": ["r²SCAN single point, 2 runs (12 atoms): 10 s (24 k-points) and 20 s (120 k-points) on 4 vCPUs (Intel Xeon).", "r²SCAN single point with band energies (12 atoms, 24 k-points, bands at 86 k-points): 12 s on 16 vCPUs (Intel Xeon).", "r²SCAN single point with band energies, 2 runs (12 atoms, 24 k-points): 20 s (bands at 33 k-points) and 21 s (bands at 36 k-points) on 4 vCPUs (Intel Xeon).", "r²SCAN+SOC single point with band energies (12 atoms, 24 k-points, with a search for the band edges over many further k-points): 22 s on 16 vCPUs (Intel Xeon).", "Together these used 14 vCPU-minutes."]}}